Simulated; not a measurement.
{"formula": "Sc2InPuO8", "space_group": "Cmmm", "property": "band gap", "method": {"name": "HSE06, without phonons or spin–orbit coupling", "program": "dft", "known_error": "We have no test on such magnets, and in our tests on four magnetic dioxides of actinides HSE06 missed the measured gap by 0.3 eV on average."}, "notes": ["Whether the gap is direct is judged in the zone of the magnetic cell, which is twice as large as the crystal's primitive cell and folds its bands.", "Spin–orbit coupling, which is left out, splits a partly filled f shell, and may change this gap markedly.", "The remaining notes are on the crystal's structure and ground state.", "A partly filled 5f shell has several states in r²SCAN, and a calculation can end in one that is up to 0.1 eV per atom above the lowest, with another gap and another ranking of the magnetic orders.", "r²SCAN puts the filled 5f levels of plutonium too high and the empty ones too low, so the real gap may be much wider than r²SCAN's, as it was by 1.5 to 2 eV in our tests of three dioxides.", "r²SCAN can choose the wrong magnetic order, or give one to a crystal that really has none."], "caution": "The crystal's structure or ground state is in some doubt; see the notes after the results.", "values": {"band_gap_eV": 2.58, "gap_type": "indirect", "least_direct_gap_eV": 2.66, "band_gap_with_spin_orbit_eV": null}, "structure": {"cell": {"a": 6.702, "b": 6.94, "c": 6.573}, "sites": [["Sc", "4k", 0, 0, 0.2361], ["In", "2b", 0.5, 0, 0], ["Pu", "2c", 0.5, 0, 0.5], ["O", "4g", 0.1932, 0, 0], ["O", "4h", 0.2056, 0, 0.5], ["O", "8n", 0, 0.3047, 0.2723]], "relaxed_in": "r²SCAN", "starting_structure": "a calculated one from the Alexandria database"}, "ground_state": {"method": "r²SCAN", "program": "dft", "energy_above_hull_meV_per_atom": 77, "band_gap_eV": 1.53, "band_gap_with_spin_orbit_eV": 1.27, "magnetic_order": "antiferromagnetic"}, "notes_on_the_results": {"notes": ["HSE06 with spin–orbit coupling isn't set up here for magnets. The change that the coupling makes in r²SCAN would leave a gap of 2.31 eV, but what it does to this partly filled shell there needn't hold in HSE06.", "The remaining notes are on the crystal's structure and ground state.", "The ground state's moments on plutonium are the spins alone, without the orbital moments that spin–orbit coupling brings. The real moments on plutonium, and their order, may be quite different, or they may vanish."]}, "run_times": {"this_property": ["HSE06 single point with band energies, 2 runs (24 atoms, 30 k-points, bands at 7 k-points, spin-polarised): 7.5 to 13 min each on 16 vCPUs (Intel Xeon).", "PBEsol+U single point, 2 runs (24 atoms, 12 k-points, spin-polarised): 15 to 16 s each on 4 vCPUs (Intel Xeon).", "PBEsol+U search for the lowest filling of the orbitals (24 atoms, 12 k-points, spin-polarised, light settings): 54 s on 4 vCPUs (Intel Xeon).", "Together these used 5.6 vCPU-hours."]}}